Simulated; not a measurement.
{"formula": "Cs4RbH5", "space_group": "R-3m", "property": "refractive index and optical absorption", "method": {"name": "r²SCAN+rVV10 by independent particles, moved to HSE06's gap, without excitons, local fields, phonons or spin–orbit coupling", "program": "dft", "known_error": "In our tests on 54 crystals with direct gaps over 1.2 eV, it missed the refractive index measured below the gap by 3% on average, while Abbe numbers were about a quarter too high, and absorption near the edge was often only half the measured."}, "notes": ["The onsets share the error of HSE06's gap. In our tests on 150 semiconductors to which it gave 1 to 4 eV, HSE06 missed the measured gap by 0.3 eV on average, and was up to about 1 eV too narrow in ionic ones.", "Coordinates of k are in the reciprocal axes of the conventional cell.", "The remaining notes are on the crystal's structure and ground state.", "The gap in r²SCAN+rVV10 is typically 20 to 30% too narrow, by our tests."], "structure": {"cell": {"a": 4.389, "c": 54.07}, "sites": [["Cs", "6c", 0, 0, 0.2006], ["Cs", "6c", 0, 0, 0.3981], ["Rb", "3a", 0, 0, 0], ["H", "3b", 0, 0, 0.5], ["H", "6c", 0, 0, 0.0987], ["H", "6c", 0, 0, 0.303]], "relaxed_in": "r²SCAN+rVV10", "starting_structure": "a calculated one from the Alexandria database"}, "values": {"refractive_index_at_long_wavelengths": 1.69, "electronic_permittivity": 2.86, "refractive_index_at_589_nm": 1.75, "birefringence_at_long_wavelengths": 0.002, "birefringence_at_589_nm": 0.002, "abbe_number": 14, "onset_of_direct_absorption_at_1_per_μm_eV": 3.29, "onset_above_band_gap_eV": 0.01, "onset_of_direct_absorption_at_10_per_μm_eV": 3.97, "direct_absorption_at_589_nm_per_μm": 0, "efficiency_of_an_ideal_solar_cell_0.5_μm_thick_by_direct_absorption_percent": 2.3}, "ground_state": {"method": "r²SCAN+rVV10", "program": "dft", "energy_above_hull_meV_per_atom": 8, "magnetic_order": "none"}, "notes_on_the_results": {"notes": ["Every transition is moved up by 0.66 eV, which makes the least direct gap 3.29 eV, as in HSE06. That is also its band gap, to within 0.02 eV.", "The transition across r²SCAN+rVV10's least direct gap, at the zone-boundary point k = (0, 0, 1.5), is allowed: its Kane energy 2|p|²/m is 1.29 eV, as a mean over polarisations (0.00 across c and 3.9 along c).", "Up to 10 eV, the mean ε₂, smoothed by 0.1 eV, has peaks of 1.8 at 4.8 eV, 3.0 at 6.2 eV and 3.0 at 7.5 eV."]}, "run_times": {"this_property": ["HSE06 single point with band energies (10 atoms, 49 k-points, bands at 3 k-points): 15 s on 16 vCPUs (AMD EPYC).", "r²SCAN+rVV10 single point with independent-particle optics (10 atoms, 64 k-points, 78 bands, k·p interpolation between the k-points): 26 s on 4 vCPUs (AMD EPYC).", "r²SCAN+rVV10 single point with independent-particle optics (10 atoms, 64 k-points, 1 k-point for the optics, 23 empty bands): 19 s on 4 vCPUs (AMD EPYC).", "Together these used 7.0 vCPU-minutes."]}}